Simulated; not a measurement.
{"formula": "Cu2ZnSnS4", "space_group": "Pmn2_1", "property": "Seebeck coefficient against doping and temperature", "of": {"carriers": "electrons"}, "method": {"name": "Boltzmann equation at a constant relaxation time, on r²SCAN's bands with spin–orbit coupling", "program": "The DFT code and BoltzTraP2 26.3.1", "known_error": "In our tests on 18 doped crystals with gaps under 1 eV in r²SCAN, it missed 76 measured coefficients by 24 μV/K in the median, and nine in ten by under 100."}, "notes": ["BoltzTraP2 interpolated the bands from 123 k-points that symmetry leaves distinct, and misses further points near the edges by about 2 meV.", "The undoped values hang on the gap, and the coefficient above all on the assumption that electrons and holes have the same relaxation time. At 300 K they hold only for a perfect crystal, since a real one's defects can outnumber so few carriers.", "Each mass is that of one parabolic band with as many electrons and the same conductivity or Seebeck coefficient. Those are of the electrons alone, and count the undoped crystal's own among them.", "The values without an axis are for grains of all orientations side by side.", "While one sign of carrier conducts, the coefficient depends on how the relaxation time changes with energy, and not on its length. The second set of values has scattering in proportion to the density of states, which in doped crystals missed measurements by more, nearly always falling short, and sometimes had the wrong sign.", "Doping only moves the Fermi level in the static crystal's bands, which is crude at 10²¹ per cm³. Phonon drag and polarons are left out, and whether the crystal can be so doped or so heated isn't calculated.", "The remaining notes are on the crystal's structure and ground state.", "A real form can lie above another if it is made at high pressure or temperature. DFT can also misrank two forms, as r²SCAN puts rutile above anatase, and hcp Co above bcc.", "r²SCAN puts Cu's and Ag's filled d levels too high, so such a compound's gap is typically 0.6 to 1.1 eV too narrow, and can close."], "caution": "Some of these results are doubtful; see the notes after them.", "structure": {"cell": {"a": 7.607, "b": 6.615, "c": 6.304}, "sites": [["Cu", "4b", 0.2508, 0.1683, 0], ["Zn", "2a", 0, 0.3341, 0.4953], ["Sn", "2a", 0, 0.664, 0.9957], ["S", "2a", 0, 0.3177, 0.867], ["S", "2a", 0, 0.671, 0.383], ["S", "4b", 0.2432, 0.1554, 0.3628]], "relaxed_in": "r²SCAN", "starting_structure": "a calculated one from the Materials Project"}, "values": {"net_doping_per_cm3": [1e+18, 1e+19, 1e+20, 1e+21], "seebeck_coefficient_microvolt_per_K": {"300 K": [-237, -89, -30, null], "600 K": [-294, -162, -67, null], "900 K": [-186, -203, -113, null]}, "seebeck_coefficient_with_scattering_by_density_of_states_microvolt_per_K": {"300 K": [-176, -40, 3, null], "600 K": [-248, -92, 5, null], "900 K": [-197, -132, -9, null]}, "seebeck_coefficient_by_axis_microvolt_per_K": {"a": {"300 K": [-236, -90, -33, null], "600 K": [-275, -165, -82, null], "900 K": [-150, -207, -144, null]}, "b": {"300 K": [-236, -88, -25, null], "600 K": [-302, -159, -55, null], "900 K": [-208, -198, -90, null]}, "c": {"300 K": [-238, -90, -30, null], "600 K": [-305, -163, -60, null], "900 K": [-206, -203, -97, null]}}, "conductivity_over_relaxation_time_1e18_per_ohm_m_s": {"300 K": [0.19, 1.5, 8.5, null], "600 K": [0.19, 1.3, 7.9, null], "900 K": [0.6, 1.2, 6.9, null]}, "conductivity_over_relaxation_time_by_axis_1e18_per_ohm_m_s": {"a": {"300 K": [0.19, 1.5, 8.9, null], "600 K": [0.19, 1.4, 8.6, null], "900 K": [0.66, 1.3, 7.9, null]}, "b": {"300 K": [0.16, 1.3, 6.7, null], "600 K": [0.16, 1.1, 6.1, null], "900 K": [0.47, 1.0, 5.2, null]}, "c": {"300 K": [0.21, 1.8, 9.9, null], "600 K": [0.21, 1.5, 9.1, null], "900 K": [0.66, 1.4, 7.6, null]}}, "undoped_seebeck_coefficient_microvolt_per_K": {"300 K": -473, "600 K": -252, "900 K": -172}, "undoped_seebeck_coefficient_with_scattering_by_density_of_states_microvolt_per_K": {"300 K": -643, "600 K": -314, "900 K": -206}, "undoped_seebeck_coefficient_by_axis_microvolt_per_K": {"a": {"300 K": -276, "600 K": -169, "900 K": -127}, "b": {"300 K": -599, "600 K": -302, "900 K": -200}, "c": {"300 K": -597, "600 K": -299, "900 K": -196}}, "undoped_conductivity_over_relaxation_time_1e18_per_ohm_m_s": {"300 K": 0.00076, "600 K": 0.091, "900 K": 0.55}, "undoped_conductivity_over_relaxation_time_by_axis_1e18_per_ohm_m_s": {"a": {"300 K": 0.00088, "600 K": 0.1, "900 K": 0.61}, "b": {"300 K": 0.0006, "600 K": 0.073, "900 K": 0.43}, "c": {"300 K": 0.00079, "600 K": 0.099, "900 K": 0.6}}, "undoped_carriers_of_each_sign_per_cm3": {"300 K": 3400000000000000.0, "600 K": 5.2e+17, "900 K": 4.1e+18}, "fermi_level_above_the_conduction_band_bottom_eV": {"300 K": [0.0, 0.11, 0.36, null], "600 K": [-0.06, 0.08, 0.34, null], "900 K": [-0.05, 0.03, 0.29, null]}, "conductivity_mass_in_electron_masses": {"300 K": [0.15, 0.18, 0.33, null], "600 K": [0.19, 0.21, 0.36, null], "900 K": [0.24, 0.26, 0.41, null]}, "seebeck_mass_in_electron_masses": {"300 K": [0.13, 0.15, 0.22, null], "600 K": [0.15, 0.16, 0.25, null], "900 K": [0.18, 0.19, 0.3, null]}, "highest_power_factor_over_relaxation_time_1e10_W_per_m_K2_s": {"300 K": 1.3, "600 K": 8.0, "900 K": 17}, "doping_at_that_power_factor_per_cm3": {"300 K": 4e+18, "600 K": 3e+20, "900 K": 5e+20}, "seebeck_coefficient_at_that_power_factor_microvolt_per_K": {"300 K": -136, "600 K": -71, "900 K": -98}, "with_a_coefficient_of_at_least_100_microvolt_per_K": {"highest_power_factor_over_relaxation_time_1e10_W_per_m_K2_s": {"600 K": 3.7, "900 K": 15}, "doping_at_that_power_factor_per_cm3": {"600 K": 2e+19, "900 K": 4e+20}, "seebeck_coefficient_at_that_power_factor_microvolt_per_K": {"600 K": -129, "900 K": -100}}, "gap_of_these_bands_eV": 0.39}, "ground_state": {"method": "r²SCAN", "program": "dft", "energy_above_hull_meV_per_atom": 10, "magnetic_order": "none"}, "notes_on_the_results": {"notes": ["The undoped crystal's own electrons and holes change the coefficient by 10 μV/K or more up to 10¹⁸ per cm³ at 600 K and up to 10¹⁹ at 900 K, and the second set's often at heavier doping and lower temperature too. Those values hang on the gap, and on giving electrons and holes the same relaxation time. r²SCAN usually makes a gap too narrow. HSE06 gives these bands a gap of 1.22 eV.", "The bands have a gap of 0.39 eV, against a gap of 0.39 eV without spin–orbit coupling.", "Within 0.3 eV of their bottom, the conduction bands have minima at Γ (one valley).", "A null Seebeck coefficient at one doping is where the Fermi level would lie over 0.5 eV beyond the gap, which wasn't calculated.", "The highest power factor is sought among the dopings of 10¹⁷ to 10²¹ per cm³ that give the coefficient the carriers' own sign, and leave the Fermi level within 0.5 eV of the gap. At 600 and 900 K it is still rising at one of those limits. At 600 and 900 K its coefficient is under 100 μV/K in size, so the carriers' own conduction of heat would leave a poor thermoelectric.", "The remaining notes are on the crystal's structure and ground state.", "Another structure of this formula, a measured one (COD 4328658) in space group I-4, lies 8 meV per atom below the crystal."]}, "run_times": {"this_property": ["r²SCAN+SOC single point with band energies, 4 runs (16 atoms, 72 k-points): from 32 s (bands at 9 k-points) to 1.9 min (bands at 72 k-points) on 16 vCPUs (AMD EPYC), summing to 4.3 min.", "BoltzTraP2, band interpolation and Boltzmann transport (16 atoms, 20 bands, 123 irreducible k-points): 9 s on 4 vCPUs (Intel Xeon).", "BoltzTraP2, band interpolation and search for valleys (16 atoms, 20 bands, 123 irreducible k-points): 6 s on 4 vCPUs (Intel Xeon).", "Together these used 70 vCPU-minutes."]}}